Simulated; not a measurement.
{"formula": "FeNbTe2", "space_group": "P2_1/c", "property": "magnetocrystalline anisotropy and orbital moments", "method": {"name": "r²SCAN with spin–orbit coupling, in the projected form, by second variation, summed by tetrahedra, without the spins' canting", "program": "dft", "known_error": "On 20 ferromagnetic metals in our tests, given their measured structures and orders, it had the measured easy direction for 16 and the anisotropy constant within a factor of two for 10, but another order can reverse its sign. r²SCAN has no unique form for spins that can tilt. On 60 random magnets with small cells, in the DFT code but with smearing, older PAW data and coarser k-meshes, the spin–orbit part in its multicollinear form, which we trust less, differed from the projected form's by a median of 21%, and had the other sign for 6."}, "notes": ["The anisotropy field is 2K/M, the magnetic hardness is √(K/μ₀M²), and the bound on the energy product is for a coercivity as large as that field.", "The anisotropy is for 0 K, and includes the dipolar energy. We haven't tested the orbital moments against measurements.", "The remaining notes are on the crystal's structure and ground state.", "r²SCAN+rVV10 can give a metal moments that are too large, or that the real one lacks, and can choose the wrong order.", "r²SCAN puts the magnetic metals Cr, Fe and Co too low in energy beside many of their compounds, so this crystal's energy above the hull may be too high."], "caution": "The crystal's structure or ground state is in some doubt; see the notes after the results.", "structure": {"cell": {"a": 7.404, "b": 6.357, "c": 8.1, "beta": 92.94}, "sites": [["Fe", "4e", 0.1066, 0.1394, 0.4933], ["Nb", "4e", 0.0216, 0.5277, 0.6913], ["Te", "4e", 0.2297, 0.7514, 0.9682], ["Te", "4e", 0.3092, 0.2394, 0.7534]], "relaxed_in": "r²SCAN+rVV10", "starting_structure": "a measured one from the Crystallography Open Database"}, "values": {"anisotropy_constant_MJ_per_m3": 0.22, "anisotropy_energy_meV_per_magnetic_atom": 0.13, "easy_axis": "[1 0 0.21]", "hard_axis": "[−0.19 0 1]", "direction_is_clear_of_the_k_point_error": true, "anisotropy_field_T": 2.2, "magnetic_hardness_parameter": 2.14, "bound_on_the_energy_product_kJ_per_m3": 12, "spin_magnetisation_T": 0.24, "orbital_moments_μB": {"spins along [1 0 0.21]": {"Fe": 0.077, "Nb": 0.007}, "spins along b": {"Fe": 0.085, "Nb": 0.0}}}, "ground_state": {"method": "r²SCAN+rVV10", "program": "dft", "energy_above_hull_meV_per_atom": 50, "magnetic_order": "ferrimagnetic", "kind_of_order_is_decided_in_this_method": false}, "notes_on_the_results": {"notes": ["Spin–orbit coupling is added to the collinear state by second variation. In r²SCAN the spin moments within atomic spheres are Fe 2.52, Nb −0.39 μB. The magnetic atoms are taken to be those of Fe.", "The easiest direction is [1 0 0.21]. Spins along b cost 0.128 meV per magnetic atom more, and along [−0.19 0 1], the hardest, 0.448. The barrier between the first two is K = 0.216 MJ/m³, to within about 0.052 from the k-points and how they are summed.", "In meV per magnetic atom, the energy along b less that along [1 0 0.21] is made of +0.157 from spin–orbit coupling in second variation with smearing, −0.028 from removing the smearing and −0.001 from the dipolar fields between the atoms (without a sample's shape). Half the change in each element's spin–orbit energy is Fe −0.039, Nb +0.199, Te +0.027. That splits what two elements cause together equally between them, and would add up to the first part if second order were exact.", "Orbital moments are means over a site's atoms, projected on orthogonalised (Löwdin) atomic orbitals, in second variation, and positive where parallel to the atom's spin.", "The dipolar part is summed over the spin density of the run without spin–orbit coupling. It leaves out each atom's field on itself, taking an atom to be all the points that lie nearest to it. With touching spheres as the atoms, it would be +0.002 meV per magnetic atom, in place of −0.001.", "In its projected form, r²SCAN sees the spin density only along the direction that is being tested, so a tilt of the spins away from that direction has no exchange field. Symmetry lets the spins cant when they lie along some of these directions. The projected form leaves out the energy of that canting, which can exceed the whole anisotropy, and reverse its sign.", "The finest k-mesh has 864 points. The directions' energies are summed on it by tetrahedra, which have no smearing but converge more slowly with the k-mesh. The density, the spin and orbital moments and the elements' shares have a Gaussian smearing of 0.1 eV. The PAW data and the cutoff, of 561 eV, are the defaults of the DFT code.", "The remaining notes are on the crystal's structure and ground state.", "The magnetic order is undecided, since the lowest states are too close to rank with confidence."]}, "run_times": {"this_property": ["r²SCAN single point (16 atoms, 108 k-points, spin-polarised): 78 s on 8 vCPUs (Intel Xeon).", "NumPy and SciPy, dipolar sum over the spin density: 13 s on 8 vCPUs (Intel Xeon).", "r²SCAN single point with force-theorem magnetic anisotropy, continued from the converged state (16 atoms, 108 k-points, 864-point k-mesh for the non-self-consistent bands, spin-polarised): 10 min on 8 vCPUs (Intel Xeon).", "Together these used 93 vCPU-minutes."]}}